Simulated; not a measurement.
{"formula": "AsS5F", "space_group": "P1", "property": "band gap", "method": {"name": "HSE06, without phonons or spin–orbit coupling, but for the values that name the coupling", "program": "dft", "known_error": "In our tests on 150 semiconductors to which it gave 1 to 4 eV, HSE06 missed the measured gap by 0.3 eV on average, and was up to about 1 eV too narrow in ionic ones."}, "notes": ["Coordinates of k are in the reciprocal axes of the conventional cell."], "values": {"band_gap_eV": 1.89, "gap_type": "indirect", "valence_top_at": "zone-boundary point k = (0.5, −0.5, 0)", "conduction_bottom_at": "zone-boundary point k = (0.5, 0, −0.5)", "least_direct_gap_eV": 2.2, "least_direct_gap_at": "zone-boundary point k = (0.5, −0.5, 0)", "band_gap_with_spin_orbit_eV": 1.89}, "structure": {"cell": {"a": 4.471, "b": 4.631, "c": 8.088, "alpha": 104.14, "beta": 88.26, "gamma": 100.81}, "sites": [["As", "1a", 0, 0, 0], ["S", "1a", 0.0301, 0.2191, 0.7771], ["S", "1a", 0.0584, 0.71, 0.3356], ["S", "1a", 0.3819, 0.7096, 0.5149], ["S", "1a", 0.6662, 0.4283, 0.3858], ["S", "1a", 0.7462, 0.5144, 0.869], ["F", "1a", 0.375, 0.9183, -0.0148]], "relaxed_in": "r²SCAN+rVV10", "starting_structure": "a calculated one from the Alexandria database"}, "ground_state": {"method": "r²SCAN+rVV10", "program": "dft", "energy_above_hull_meV_per_atom": 101, "band_gap_eV": 1.15, "magnetic_order": "none"}, "notes_on_the_results": {"notes": ["Spin–orbit coupling doesn't change the gap in r²SCAN on this structure, and so is taken not to change HSE06's."]}, "run_times": {"this_property": ["HSE06 single point with band energies (7 atoms, 108 k-points, bands at 2 k-points): 15 s on 16 vCPUs (AMD EPYC).", "r²SCAN single point, 2 runs (7 atoms): 9 s (75 k-points) and 22 s (270 k-points) on 4 vCPUs (AMD EPYC).", "r²SCAN single point with band energies (7 atoms, 75 k-points, bands at 239 k-points): 9 s on 16 vCPUs (AMD EPYC).", "r²SCAN single point with band energies (7 atoms, 75 k-points, bands at 52 k-points): 12 s on 4 vCPUs (AMD EPYC).", "r²SCAN+SOC single point with band energies (7 atoms, 75 k-points, with a search for the band edges over many further k-points): 20 s on 16 vCPUs (AMD EPYC).", "Together these used 15 vCPU-minutes.", "Of these, the runs added for a study of the band edges with spin–orbit coupling (methods run: r²SCAN, r²SCAN+SOC) used 11 vCPU-minutes.", "A calculation may also rest on runs that weren't added for it."]}}